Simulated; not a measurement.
{"formula": "LaGaO3", "space_group": "Pnma", "property": "the elastic constants, and the bulk, shear and Young's moduli", "method": {"name": "small strains, starting from the crystal as relaxed in r²SCAN+rVV10", "program": "our DFT code", "run_in": "r²SCAN+rVV10", "as_run": ["Our DFT code strained the relaxed crystal, in r²SCAN+rVV10."], "in_general": "The cell is strained slightly along each independent direction, its atoms are relaxed, and the elastic constants are read from the stresses, in the ground state's own method and magnetic order. The moduli are Hill's means for a dense polycrystal at 0 K. They say how a perfect crystal gives at first, and nothing of when it yields or breaks. Our DFT code, VASP or ABINIT gives the forces and stresses, and our own scripts fit the constants to them. Outside our DFT code they also relax the atoms, and they correct VASP's stress for its cutoff."}, "notes": ["Our DFT code strained the relaxed crystal, in r²SCAN+rVV10."], "structure": {"cell": {"a": 5.48, "b": 7.752, "c": 5.512}, "sites": [["La", "4c", 0.0176, 0.25, 0.4951], ["Ga", "4a", 0, 0, 0], ["O", "4c", -0.0072, 0.25, 0.9314], ["O", "8d", 0.2287, 0.5367, 0.7291]], "relaxed_in": "r²SCAN+rVV10", "starting_structure": "a measured one from the Crystallography Open Database"}, "values": {"bulk_modulus_in_GPa": 185, "shear_modulus_in_GPa": 89, "Young's_modulus_in_GPa": 231}, "notes_on_the_results": {"notes": ["Elastic constants in GPa (atoms relaxed under strains of about 1%, x along a and y in the plane of a and b): C₁₁ = 306, C₁₂ = 108, C₁₃ = 118, C₂₂ = 275, C₂₃ = 153, C₃₃ = 342, C₄₄ = 107, C₅₅ = 75.4, C₆₆ = 88.4.", "A polycrystal, by Hill's mean: bulk modulus 185 GPa, shear modulus 89.2 GPa, Young's modulus 231 GPa, Poisson's ratio 0.29."]}, "run_times": {"this_calculation": ["Our DFT code, r²SCAN+rVV10 relaxation in a fixed cell for the elastic constants, 7 runs (20 atoms, 72 k-points): from 9 s (1 step) to 57 s (5 steps) on 16 vCPUs, summing to 4.4 min."]}}